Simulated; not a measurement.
{"material": "Fm-3m TaN(100) on Pm-3m ZrRh₃(100)", "family": "joints between two conductors", "design": {"substrate": "ZrRh3", "film": "TaN Fm-3m", "fit": 1}, "method": "One abrupt interface between two stoichiometric slabs in vacuum, at 0 K, with the film strained to the substrate. Indices are on the axes of each space group's standard setting. Each crystal was relaxed beforehand in r²SCAN+rVV10 in VASP. The learned potential PET-MAD ranked its faces and endings, and with D3 chose the arrangement, and but for magnetic metals and some other magnets set the film's thinning and inner displacements and each slab's far face, which DFT holds as they are. r²SCAN+rVV10 in our DFT code (PAW, 480 eV, dipole correction) relaxed up to 6 Å on each side of the interface, and the same atoms of each slab alone, for up to three pairs of endings. The values are those of the pair with the highest work of separation less the cost of its two cuts, which is the potential's less what the bare slabs gain in DFT.", "check_against_measurements": {"summary": "The works were compared with published values for 30 pairs. The 6 pairs of solid elements, whose values rest on estimated surface energies, were 0.27 J/m² off (root mean square), but the 24 of a metal on a carbide, nitride or boride, mostly measured as liquid drops and then raised by 28% (the median by which the solid metals' calculated surface energies exceed their liquids' measured surface tensions), were 1.3 J/m² too high on average, and their differences hardly beat predicting none (1.15 against 1.26 J/m²). The work functions of 41 faces, nearly all of elements, were 0.31 eV off, and 0.11 eV too low on average. Works between other compounds, and the distance, are unchecked. About a fifth of the library was added after this comparison: most of its magnets, ordered alloys and semimetals, every crystal of over 24 atoms, and those with Pr, Nd or a noble gas.", "properties": {"work of separation": {"bar": "missed, with an error in a change of 1.18 J/m², against a bar of 0.45 and 1.44 for predicting no change", "least_change_taken_as_resolved": "1.45 J/m²"}, "contact potential": {"bar": "missed, with an error in a change of 0.41 eV, against a bar of 0.30 and 0.82 for predicting no change", "least_change_taken_as_resolved": "0.45 eV"}}}, "warnings": ["Nothing tests how far the two crystals would react in time, or whether this interface could be grown. Other faces, endings or oxygen contents can give very different values."], "substrate": {"formula": "ZrRh3", "space_group": "Pm-3m", "lattice_lengths_A": [3.922, 3.922, 3.922], "face": "(100)", "cells_in_the_ending": 1, "outer_planes_before_relaxing": "Rh₂, ZrRh at 2.0 Å", "on_the_relaxed_bare_face": "each element's outermost atom lies at a depth of 0.0 Å for Rh and 1.8 Å for Zr", "bare_work_function_eV": 4.78}, "film": {"formula": "TaN", "space_group": "Fm-3m", "lattice_lengths_A": [4.389, 4.389, 4.389], "face": "(100)", "cells_in_the_ending": 1, "outer_planes_before_relaxing": "TaN, TaN at 2.2 Å", "on_the_relaxed_bare_face": "each element's outermost atom lies at a depth of 0.0 Å for N and 0.4 Å for Ta", "note": "The lattice lengths are the unstrained crystal's, and the bare levels the strained film's.", "bare_work_function_eV": 3.1}, "fit": "8 cells of TaN(100) on 5 of ZrRh₃(100), with [010] along [012], in 76.9 Å² and 156 atoms; the film is strained by −0.1% and −0.1% in the plane and +0.4% along its normal", "values": {"work_of_separation_J_per_m2": 3.83, "shortest_distance_across_A": 2.31, "contact_potential_eV": -1.68}, "standard_errors": {}, "definitions": {"work_of_separation_J_per_m2": "The energy to part the interface into two relaxed slabs, with the film still strained.", "shortest_distance_across_A": "The shortest distance between an atom of the substrate and one of the film.", "contact_potential_eV": "The film's work function less the substrate's, on the bare faces that join."}, "search": ["the learned potential PET-MAD, with D3's dispersion, relaxed 32 placings of 2 pairs of endings, and has a work of separation of 3.77 J/m² for this one", "ZrRh₃ ends, before relaxing and in one cell of its face, in Rh₂, ZrRh at 2.0 Å", "TaN ends, before relaxing and in one cell of its face, in TaN, TaN at 2.2 Å"], "other_endings": ["in the same DFT with ZrRh₃ ending in ZrRh, Rh₂ at 2.0 Å, which ranks 0.73 J/m² behind: contact potential −1.45 eV and work of separation 3.12 J/m², with a bare work function of 4.55 eV for ZrRh₃ and N–Rh nearest across (its joined cell's furthest atom, of N, moved 0.63 Å)"], "bonding": "shortest distance across 2.31 Å (Ta–Rh, the film's atom first); contacts within 1.17 times their covalent radii and 0.7 Å of both atoms' shortest: Ta–Rh 23.4 per nm² at 2.31–2.93 Å", "structure": {"cell_A": [[3.922, 7.844, 0.0], [-7.844, 3.922, 0.0], [0.0, 0.0, 38.4]], "symbols": "Zr Rh Rh Rh Zr Rh Rh Rh Zr Rh Rh Rh Zr Rh Rh Rh Zr Rh Rh Rh Zr Rh Rh Rh Zr Rh Rh Rh Zr Rh Rh Rh Zr Rh Rh Rh Zr Rh Rh Rh Zr Rh Rh Rh Zr Rh Rh Rh Zr Rh Rh Rh Zr Rh Rh Rh Zr Rh Rh Rh Ta N Ta N Ta N Ta N Ta N Ta N Ta N Ta N Ta N Ta N Ta N Ta N Ta N Ta N Ta N Ta N Ta N Ta N Ta N Ta N Ta N Ta N Ta N Ta N Ta N Ta N Ta N Ta N Ta N Ta N Ta N Ta N Ta N Ta N Ta N Ta N Ta N Ta N Ta N Ta N Ta N Ta N Ta N Ta N Ta N Ta N Ta N Ta N", "substrate_atoms": 60, "positions_from_the_learned_potential_A": [[-3.92, 3.92, 7.52], [-1.96, 5.88, 7.44], [-3.92, 5.88, 9.36], [-1.96, 3.92, 9.36], [-3.92, 3.92, 11.34], [-1.96, 5.88, 11.33], [-3.92, 5.88, 13.28], [-1.96, 3.93, 13.27], [-3.87, 3.89, 15.19], [-1.97, 5.89, 15.26], [-3.9, 5.88, 17.19], [-2.01, 3.91, 17.21], [-3.92, 7.84, 7.52], [-1.96, 9.8, 7.44], [-3.92, 9.8, 9.36], [-1.96, 7.84, 9.36], [-3.92, 7.84, 11.34], [-1.96, 9.81, 11.33], [-3.92, 9.8, 13.27], [-1.96, 7.84, 13.28], [-3.96, 7.86, 15.19], [-1.97, 9.8, 15.26], [-3.9, 9.77, 17.25], [-2.0, 7.83, 17.17], [-3.92, 11.76, 7.52], [-5.88, 5.88, 7.44], [-0.0, 1.96, 9.36], [-5.88, 3.92, 9.36], [3.92, 7.84, 11.34], [-5.88, 5.88, 11.33], [0.0, 1.96, 13.27], [-5.88, 3.92, 13.3], [3.88, 7.83, 15.2], [-5.87, 5.9, 15.27], [-0.01, 2.0, 17.18], [-5.87, 3.94, 17.11], [0.0, 3.92, 7.52], [1.96, 5.88, 7.44], [-0.0, 5.88, 9.36], [1.96, 3.92, 9.36], [-0.0, 3.92, 11.34], [1.96, 5.88, 11.33], [-0.0, 5.89, 13.3], [1.96, 3.92, 13.26], [0.01, 3.9, 15.2], [1.97, 5.87, 15.26], [0.0, 5.92, 17.11], [-5.88, 7.83, 17.31], [0.0, 7.84, 7.52], [-1.96, 1.96, 7.44], [-0.0, 9.8, 9.36], [1.96, 7.84, 9.36], [-0.0, 7.84, 11.34], [-1.96, 1.96, 11.33], [-0.0, 9.81, 13.26], [1.96, 7.84, 13.27], [0.02, 7.91, 15.19], [-1.96, 1.96, 15.25], [-0.02, 9.72, 17.27], [2.04, 7.82, 17.19], [-4.95, 5.62, 30.6], [0.93, 2.68, 30.96], [0.96, 2.7, 28.67], [-4.92, 5.64, 28.42], [-4.98, 5.63, 26.2], [0.9, 2.68, 26.41], [1.12, 2.75, 24.12], [-4.74, 5.67, 24.11], [-5.04, 5.7, 21.97], [0.85, 2.74, 21.85], [0.93, 2.69, 19.37], [-5.01, 5.67, 19.86], [-2.99, 9.54, 30.6], [2.89, 6.6, 30.96], [2.92, 6.62, 28.67], [-2.96, 9.57, 28.42], [-3.01, 9.55, 26.2], [2.86, 6.6, 26.41], [3.08, 6.67, 24.13], [-2.78, 9.59, 24.1], [-3.08, 9.59, 21.96], [2.81, 6.66, 21.86], [2.83, 6.69, 19.35], [-2.97, 9.58, 19.84], [-3.97, 2.68, 30.6], [-5.93, 3.66, 30.96], [-5.9, 3.68, 28.67], [-3.94, 2.7, 28.42], [-4.0, 2.68, 26.2], [-5.96, 3.66, 26.41], [-6.03, 3.86, 24.13], [-4.09, 2.9, 24.1], [-3.89, 2.67, 21.96], [-5.87, 3.65, 21.87], [-5.94, 3.67, 19.41], [-3.96, 2.75, 19.85], [-1.03, 3.66, 30.6], [-2.99, 4.64, 30.96], [-2.96, 4.66, 28.67], [-1.0, 3.68, 28.42], [-1.05, 3.66, 26.2], [-3.02, 4.64, 26.41], [-2.81, 4.7, 24.13], [-0.81, 3.72, 24.11], [-1.12, 3.71, 21.97], [-3.07, 4.7, 21.85], [-3.03, 4.7, 19.35], [-1.02, 3.7, 19.86], [-2.01, 6.6, 30.6], [-3.97, 7.58, 30.96], [-3.94, 7.6, 28.67], [-1.98, 6.62, 28.42], [-2.03, 6.61, 26.2], [-4.0, 7.58, 26.41], [-4.07, 7.78, 24.12], [-2.13, 6.82, 24.11], [-1.95, 6.59, 21.97], [-3.91, 7.58, 21.84], [-3.93, 7.65, 19.16], [-2.0, 6.59, 19.87], [0.93, 7.58, 30.6], [-1.03, 8.56, 30.96], [-1.0, 8.58, 28.67], [0.96, 7.6, 28.42], [0.91, 7.59, 26.2], [-1.06, 8.57, 26.41], [-0.85, 8.62, 24.12], [1.15, 7.64, 24.12], [0.84, 7.65, 21.97], [-1.11, 8.62, 21.85], [-1.0, 8.59, 19.35], [0.87, 7.62, 19.87], [-0.05, 0.71, 30.6], [-2.01, 1.7, 30.96], [-1.98, 1.72, 28.67], [-0.02, 0.74, 28.42], [-0.07, 0.72, 26.2], [-2.04, 1.7, 26.41], [-2.1, 1.9, 24.12], [-0.17, 0.95, 24.12], [0.01, 0.7, 21.97], [-1.95, 1.69, 21.85], [-1.99, 1.77, 19.21], [-0.03, 0.7, 19.87], [1.91, 4.64, 30.6], [-0.05, 5.62, 30.96], [-0.02, 5.64, 28.67], [1.94, 4.66, 28.42], [1.89, 4.65, 26.2], [-0.08, 5.62, 26.41], [-0.14, 5.83, 24.13], [1.79, 4.87, 24.1], [1.99, 4.62, 21.95], [0.01, 5.61, 21.87], [-0.07, 5.63, 19.4], [1.93, 4.7, 19.83]], "relaxed_positions_A": [[-3.92, 3.92, 7.52], [-1.96, 5.88, 7.44], [-3.92, 5.88, 9.36], [-1.96, 3.92, 9.36], [-3.92, 3.92, 11.34], [-1.96, 5.88, 11.33], [-3.93, 5.88, 13.28], [-1.96, 3.93, 13.28], [-3.86, 3.9, 15.2], [-1.98, 5.87, 15.28], [-3.94, 5.88, 17.23], [-1.98, 3.94, 17.27], [-3.92, 7.84, 7.52], [-1.96, 9.8, 7.44], [-3.92, 9.8, 9.36], [-1.96, 7.84, 9.36], [-3.92, 7.84, 11.34], [-1.96, 9.81, 11.33], [-3.91, 9.8, 13.27], [-1.97, 7.83, 13.29], [-3.96, 7.86, 15.19], [-1.96, 9.79, 15.28], [-3.88, 9.77, 17.31], [-2.0, 7.79, 17.21], [-3.92, 11.76, 7.52], [-5.88, 5.88, 7.44], [-0.0, 1.96, 9.36], [-5.88, 3.92, 9.36], [3.92, 7.84, 11.34], [-5.88, 5.88, 11.33], [-0.01, 1.96, 13.29], [-5.88, 3.93, 13.32], [3.86, 7.82, 15.2], [-5.89, 5.92, 15.28], [-0.02, 1.98, 17.19], [-5.88, 3.94, 17.05], [0.0, 3.92, 7.52], [1.96, 5.88, 7.44], [-0.0, 5.88, 9.36], [1.96, 3.92, 9.36], [-0.0, 3.92, 11.34], [1.96, 5.88, 11.33], [0.0, 5.89, 13.32], [1.96, 3.93, 13.27], [0.01, 3.88, 15.2], [1.99, 5.86, 15.28], [0.03, 5.91, 17.06], [-5.89, 7.83, 17.35], [0.0, 7.84, 7.52], [-1.96, 1.96, 7.44], [-0.0, 9.8, 9.36], [1.96, 7.84, 9.36], [-0.0, 7.84, 11.34], [-1.96, 1.96, 11.33], [-0.0, 9.81, 13.27], [1.96, 7.84, 13.28], [0.0, 7.93, 15.21], [-1.98, 1.98, 15.28], [-0.03, 9.78, 17.37], [2.01, 7.83, 17.22], [-5.05, 5.6, 30.52], [0.83, 2.66, 30.88], [0.86, 2.68, 28.6], [-5.02, 5.63, 28.35], [-5.07, 5.61, 26.13], [0.8, 2.66, 26.34], [1.03, 2.76, 24.14], [-4.98, 5.39, 24.04], [-5.04, 5.72, 21.94], [0.81, 2.67, 21.83], [0.88, 2.64, 19.36], [-5.08, 5.59, 19.82], [-3.09, 9.52, 30.52], [2.79, 6.58, 30.88], [2.83, 6.6, 28.6], [-3.06, 9.55, 28.35], [-3.11, 9.53, 26.13], [2.76, 6.59, 26.34], [2.98, 6.65, 24.05], [-3.01, 9.3, 24.06], [-3.17, 9.54, 21.95], [2.74, 6.59, 21.75], [2.73, 6.63, 19.34], [-3.04, 9.54, 19.81], [-4.07, 2.66, 30.52], [-6.03, 3.64, 30.88], [-6.0, 3.66, 28.6], [-4.04, 2.68, 28.35], [-4.09, 2.67, 26.13], [-6.06, 3.64, 26.34], [-6.23, 3.58, 24.07], [-4.3, 2.6, 24.04], [-3.96, 2.64, 21.93], [-6.01, 3.64, 21.86], [-6.05, 3.63, 19.34], [-4.06, 2.71, 19.79], [-1.13, 3.64, 30.52], [-3.09, 4.62, 30.88], [-3.06, 4.64, 28.6], [-1.1, 3.66, 28.35], [-1.15, 3.65, 26.13], [-3.12, 4.62, 26.34], [-3.03, 4.44, 24.11], [-0.91, 3.71, 24.03], [-1.21, 3.59, 21.93], [-3.12, 4.64, 21.8], [-3.11, 4.66, 19.34], [-1.05, 3.65, 19.82], [-2.11, 6.58, 30.52], [-4.07, 7.56, 30.88], [-4.04, 7.58, 28.6], [-2.08, 6.61, 28.35], [-2.13, 6.59, 26.13], [-4.1, 7.57, 26.34], [-4.23, 7.51, 23.9], [-2.34, 6.53, 24.08], [-2.09, 6.59, 21.96], [-4.0, 7.56, 21.6], [-4.0, 7.62, 19.19], [-2.08, 6.54, 19.85], [0.83, 7.56, 30.52], [-1.13, 8.54, 30.88], [-1.1, 8.56, 28.6], [0.86, 7.59, 28.35], [0.81, 7.57, 26.13], [-1.16, 8.55, 26.34], [-1.05, 8.37, 24.08], [1.06, 7.63, 24.08], [0.8, 7.63, 21.95], [-1.16, 8.57, 21.78], [-1.09, 8.54, 19.36], [0.77, 7.56, 19.84], [-0.15, 0.7, 30.52], [-2.11, 1.68, 30.88], [-2.08, 1.7, 28.6], [-0.12, 0.72, 28.35], [-0.17, 0.7, 26.13], [-2.14, 1.68, 26.34], [-2.16, 1.85, 23.93], [-0.22, 0.95, 24.07], [-0.16, 0.65, 21.96], [-2.06, 1.65, 21.64], [-2.03, 1.74, 19.21], [-0.11, 0.64, 19.85], [1.81, 4.62, 30.52], [-0.15, 5.6, 30.88], [-0.12, 5.62, 28.6], [1.84, 4.64, 28.35], [1.79, 4.63, 26.13], [-0.18, 5.61, 26.34], [-0.22, 5.8, 24.05], [1.75, 4.86, 24.03], [1.91, 4.56, 21.92], [-0.13, 5.6, 21.85], [-0.19, 5.6, 19.34], [1.83, 4.65, 19.77]], "largest_force_eV_per_A": 0.056}, "run_times": ["structure search with the learned potential PET-MAD and D3 (156 atoms): 279 s on 16 vCPUs (AMD EPYC).", "r²SCAN+rVV10 relaxation of a slab in our DFT code, 6 runs (60 to 156 atoms): 34 to 1,244 s each on 16 vCPUs (AMD EPYC, Intel Xeon).", "r²SCAN+rVV10 single point of a slab in our DFT code, 5 runs (60 to 156 atoms): 40 to 642 s each on 16 vCPUs (Intel Xeon)."]}